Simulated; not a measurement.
{"formula": "Sr2Pd3PtZn4", "space_group": "P-4m2", "property": "electric field gradients and quadrupole couplings", "method": {"name": "r²SCAN", "program": "our DFT code", "known_error": "These runs use's own PAW data, which differ from the ground state's."}, "notes": ["The gradients are for atoms at rest. Vzz is the tensor's principal value of largest size. A coupling is the size of eQVzz/h, for the isotope's tabulated quadrupole moment Q (Stone, IAEA, INDC(NDS)-0833, 2021). A site's number counts its element's sites in the structure's order.", "Spin–orbit coupling is left out, which can move the gradients at and beside Pt. In our tests it moved some heavy elements' by next to nothing, and Bi's in Bi₂Se₃ by over half.", "We haven't compared a gradient at Pt with measurement, so the known error doesn't cover it."], "values": {"sites": {"Sr": {"Vzz_1e21_V_per_m2": 0.86, "asymmetry": 0.12, "isotope": "87Sr", "quadrupole_coupling_size_MHz": 6.37, "highest_NQR_line_MHz": 1.06}, "Pd1": {"Vzz_1e21_V_per_m2": 9.4, "asymmetry": 0.0, "isotope": "105Pd", "quadrupole_coupling_size_MHz": 150, "highest_NQR_line_MHz": 45.0}, "Pd2": {"Vzz_1e21_V_per_m2": -5.25, "asymmetry": 0.1, "isotope": "105Pd", "quadrupole_coupling_size_MHz": 83.8, "highest_NQR_line_MHz": 25.1}, "Pt": {"Vzz_1e21_V_per_m2": 18.7, "asymmetry": 0.0, "Vzz_axis": "along c"}, "Zn1": {"Vzz_1e21_V_per_m2": 2.38, "asymmetry": 0.0, "isotope": "67Zn", "quadrupole_coupling_size_MHz": 7.03, "highest_NQR_line_MHz": 2.11}, "Zn2": {"Vzz_1e21_V_per_m2": 1.92, "asymmetry": 0.0, "isotope": "67Zn", "quadrupole_coupling_size_MHz": 5.65, "highest_NQR_line_MHz": 1.69}, "Zn3": {"Vzz_1e21_V_per_m2": -4.11, "asymmetry": 0.78, "isotope": "67Zn", "quadrupole_coupling_size_MHz": 12.1, "highest_NQR_line_MHz": 3.32}}}, "structure": {"cell": {"a": 4.361, "c": 10.301}, "sites": [["Sr", "2g", 0, 0.5, 0.2421], ["Pd", "1a", 0, 0, 0], ["Pd", "2g", 0, 0.5, 0.6258], ["Pt", "1b", 0.5, 0.5, 0], ["Zn", "1c", 0.5, 0.5, 0.5], ["Zn", "1d", 0, 0, 0.5], ["Zn", "2g", 0, 0.5, 0.8725]], "relaxed_in": "r²SCAN", "starting_structure": "a calculated one from the Alexandria database"}, "ground_state": {"method": "r²SCAN", "program": "our DFT code", "energy_above_hull_meV_per_atom": 34, "magnetic_order": "none"}, "notes_on_the_results": {"notes": ["By Löwdin's projections in our DFT code, Pt's d orbitals hold 9.29 electrons, and dxy + dx²−y² − (dxz + dyz)/2 − dz² is −0.06, with z along the axis of Vzz. These counts move charge from anions to cations, so they compare only between sites with like neighbours, and to about 0.03 electron. A positive imbalance makes Vzz more positive, but uneven p orbitals, which aren't counted, often outweigh it.", "The gradient at Pd1, Pd2 and Pt is what is left of large parts that cancel. In our repeats of gradients over 0.3 × 10²¹ V/m² that passed our other checks, our DFT code's and VASP's sizes differed by over a quarter at 3 of 36 sites of Pd.", "At Sr, Pd1, Pd2, Zn1, Zn2 and Zn3, a coarser mesh of k-points may change the gradient by up to a quarter, or by 0.04 × 10²¹ V/m² where it is small."]}, "run_times": {"this_property": ["Our DFT code, r²SCAN single point with electric field gradients (10 atoms, 2,028 k-points): 68 s on 4 vCPUs (Intel Xeon).", "Our DFT code, r²SCAN single point with electric field gradients on a coarser k-mesh as a check (10 atoms, 968 k-points): 50 s on 4 vCPUs (Intel Xeon).", "Our DFT code, r²SCAN single point (10 atoms, 432 k-points): 42 s on 4 vCPUs (AMD EPYC).", "Together these used 11 vCPU-minutes."]}}